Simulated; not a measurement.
{"formula": "WO3", "space_group": "P6/mmm", "property": "vacancy", "of": {"defect": "W vacancy", "charge": 0}, "method": {"name": "r²SCAN supercell, relaxed in a fixed cell", "program": "dft", "known_error": "In 25 pure metals the vacancy's energy was 0.3 eV from the measured one on average and up to 1.1 eV off, and five vacancies other than O's in compounds with a gap were 0.2 to 1.1 eV too low; no alloy or metallic compound was checked, and of magnetic compounds only two oxides, whose O vacancies were 0.3 and 0.9 eV too high."}, "notes": ["Those differ slightly, which adds to the error of any difference between the runs, and can by itself fail a check.", "Only the neutral defect was calculated, though in a crystal with a gap a charged one may cost less.", "The values leave out spin–orbit coupling."], "caution": "The crystal's structure or ground state is in some doubt; see the notes after the results.", "values": {"formation_energy_with_its_atom_put_in_its_element_eV": null, "element_as": null, "change_of_net_moment_muB": null}, "structure": {"cell": {"a": 7.381, "c": 3.797}, "sites": [["W", "3f", 0.5, 0, 0], ["O", "3g", 0.5, 0, 0.5], ["O", "6l", 0.2142, 0.4284, 0]], "relaxed_in": "r²SCAN", "starting_structure": "a calculated one from the Materials Project"}, "ground_state": {"method": "r²SCAN", "program": "dft", "energy_above_hull_meV_per_atom": 48, "magnetic_order": "none"}, "notes_on_the_results": {"notes": ["Its energy isn't settled. The crystal itself has a lower form, into which the defect lets it relax. With the atom put back, the supercell of 72 atoms relaxes to 33 meV per atom under the crystal, or 2.38 eV in all. There W has moved furthest, by 0.33 Å, and to within 0.1 Å the space group is P1. In a supercell of 72 atoms that repeats every 10.6 Å, the calculation gave 13.33 eV for the vacancy, against bcc W (space group Im-3m). The vacancy is set against the supercell relaxed without it, which lies 2.38 eV under the undistorted crystal. The cell's net moment changed by 2.00 μB. A lone vacancy's energy in this crystal may be very different, so nothing here counts as a value. A learned potential (PET-OMat) finds the crystal itself ready to distort, as DFT does, so DFT started from the undistorted crystal. There was no general search for other minima, and one may be lower. Six further starting structures for DFT had a new bond or two between the vacancy's anions. One of those gave the lowest form. Its lead over the other forms may include the crystal's own gain.", "The remaining notes are on the crystal's structure and ground state.", "The crystal lies 48 meV per atom above another structure of this formula, a measured one (COD 2106293) in space group P-1.", "At its size, the gap in r²SCAN is typically 20 to 40% too narrow, by our tests, and can be under half the real one."]}, "run_times": {"this_property": ["The learned potential PET-OMat, relaxations of a supercell with a vacancy (71 atoms, 1 defect position): 74 s on 16 vCPUs (Intel Xeon).", "r²SCAN relaxation in a fixed cell, 12 runs (9 k-points): from 30 s (71 atoms, 9 steps) to 3.5 min (71 atoms, spin-polarised, 18 steps) on 16 vCPUs (AMD EPYC), summing to 23 min.", "r²SCAN single point, 14 runs: from 21 s (71 atoms, 9 k-points, spin-polarised) to 3.5 min (71 atoms, 50 k-points, spin-polarised) on 16 vCPUs (AMD EPYC), summing to 14 min.", "r²SCAN single point, 2 runs (12 atoms): 5 s (54 k-points) and 10 s (300 k-points) on 4 vCPUs (AMD EPYC).", "r²SCAN relaxation in a fixed cell, with its SCF unconverged (71 atoms, 9 k-points, spin-polarised, 9 steps): 11 min on 16 vCPUs (AMD EPYC).", "r²SCAN relaxation in a fixed cell (71 atoms, 9 k-points, spin-polarised, 15 steps): 34 min on 32 vCPUs (AMD EPYC).", "r²SCAN single point, 4 runs (71 atoms, 9 k-points, spin-polarised): 1.9 to 12 min each on 16 vCPUs (AMD EPYC), summing to 18 min.", "Together these used 36 vCPU-hours.", "Its runs, timed or not, include those on the perfect crystal, but not any shared ones behind its element's energy."]}}